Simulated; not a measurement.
{"formula": "Fr2PbF4", "space_group": "I4/mmm", "property": "refractive index and optical absorption", "method": {"name": "r²SCAN by independent particles, moved to HSE06's gap, without excitons, local fields, phonons or spin–orbit coupling", "program": "dft", "known_error": "In our tests on 54 crystals with direct gaps over 1.2 eV, it missed the refractive index measured below the gap by 3% on average, while Abbe numbers were about a quarter too high, and absorption near the edge was often only half the measured."}, "notes": ["If p, d or f levels of Pb form a band edge, spin–orbit coupling mixes them, which can shrink the spread between polarisations.", "The onsets share the error of HSE06's gap. In our tests on ten halides of Tl or Pb, HSE06 without spin–orbit coupling missed the measured gap by 0.3 eV on average, either way.", "In our tests on five halides of Tl or Pb, HSE06's gap with the coupling was 0.4 to 1.0 eV narrower than the measured one.", "Coordinates of k are in the reciprocal axes of the conventional cell.", "The remaining notes are on the crystal's structure and ground state.", "Nearly all the compounds of Fr from which the hull is built are copies of like elements' compounds, so a missing competing phase is likelier than usual.", "Without spin–orbit coupling, the gap in r²SCAN of a halide of Tl or Pb is typically about 10% too narrow.", "With spin–orbit coupling a gap in r²SCAN is usually too narrow, so it needn't be nearer the real one than the gap without."], "caution": "Some of these results are doubtful; see the notes after them.", "structure": {"cell": {"a": 4.838, "c": 15.285}, "sites": [["Fr", "4e", 0, 0, 0.3526], ["Pb", "2a", 0, 0, 0], ["F", "4c", 0, 0.5, 0], ["F", "4e", 0, 0, 0.1592]], "relaxed_in": "r²SCAN", "starting_structure": "a guess, made by putting other elements into another crystal's structure, with its cell estimated from like compounds, by learned potentials and a fit to DFT's volumes"}, "values": {"refractive_index_at_long_wavelengths": 1.66, "electronic_permittivity": 2.77, "refractive_index_at_589_nm": 1.69, "refractive_index_at_589_nm_by_polarisation": {"across c": 1.69, "along c": 1.68}, "birefringence_at_long_wavelengths": 0.005, "birefringence_at_589_nm": 0.009, "abbe_number": 34, "onset_of_direct_absorption_at_1_per_μm_eV": 4.56, "onset_above_band_gap_eV": 0.1, "onset_of_direct_absorption_at_10_per_μm_eV": 4.94, "direct_absorption_at_589_nm_per_μm": 0, "efficiency_of_an_ideal_solar_cell_0.5_μm_thick_by_direct_absorption_percent": 0.0}, "ground_state": {"method": "r²SCAN", "program": "dft", "energy_above_hull_meV_per_atom": 3, "magnetic_order": "none"}, "notes_on_the_results": {"notes": ["Every transition is moved up by 0.70 eV, which makes the least direct gap 4.55 eV, as in HSE06. The band gap in HSE06 is 4.46 eV, and without phonons nothing is absorbed between the two.", "The transition across r²SCAN's least direct gap, at the zone-boundary point k = (0.5, 0.5, 0), is allowed: its Kane energy 2|p|²/m is 2.48 eV, as a mean over polarisations (3.7 across c and 0.00 along c).", "Some polarisation reaches 1 per μm at 4.55 eV, and at 5.24 eV all of them do, a spread of 0.70 eV. By axis, it is first reached at 4.55 eV across c and 5.24 eV along c.", "Up to 12 eV, the mean ε₂, smoothed by 0.1 eV, has peaks of 2.0 at 5.9 eV, 1.6 at 6.6 eV and 2.3 at 8.0 eV.", "Spin–orbit coupling, which is left out, narrows the least direct gap by 0.77 eV, and may move the onsets by as much."]}, "run_times": {"this_property": ["HSE06 single point with band energies (7 atoms, 32 k-points, bands at 2 k-points): 6 s on 16 vCPUs (AMD EPYC).", "r²SCAN single point with independent-particle optics, 2 runs (7 atoms, 100 k-points): 14 s (1 k-point for the optics, 17 empty bands) and 2.0 min (33 empty bands, k·p interpolation between the k-points) on 4 vCPUs (Intel Xeon).", "Together these used 11 vCPU-minutes."]}}